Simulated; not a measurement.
{"formula": "HfNiSn", "space_group": "F-43m", "property": "the elastic constants, and the bulk, shear and Young's moduli", "method": {"name": "small strains, starting from the crystal as relaxed in optB86b-vdW", "program": "VASP 6.6.1", "run_in": "optB86b-vdW", "as_run": ["VASP strained the relaxed crystal, in optB86b-vdW."], "in_general": "The cell is strained slightly along each independent direction, its atoms are relaxed, and the elastic constants are read from the stresses, in the ground state's own method and magnetic order. The moduli are Hill's means for a dense polycrystal at 0 K. They say how a perfect crystal gives at first, and nothing of when it yields or breaks. Our DFT code, VASP or ABINIT gives the forces and stresses, and our own scripts fit the constants to them. Outside our DFT code they also relax the atoms, and they correct VASP's stress for its cutoff."}, "notes": ["VASP strained the relaxed crystal, in optB86b-vdW."], "values": {"bulk_modulus_in_GPa": 136, "shear_modulus_in_GPa": 81, "Young's_modulus_in_GPa": 202}, "structure": {"cell": {"a": 6.069}, "sites": [["Hf", "4a", 0, 0, 0], ["Ni", "4c", 0.25, 0.25, 0.25], ["Sn", "4b", 0.5, 0.5, 0.5]], "relaxed_in": "optB86b-vdW", "starting_structure": "a calculated one from the Materials Project"}, "notes_on_the_results": {"notes": ["Elastic constants in GPa (atoms relaxed under strains of about 1%): C₁₁ = 254, C₁₂ = 76.4, C₄₄ = 75.7.", "A polycrystal, by Hill's mean: bulk modulus 136 GPa, shear modulus 80.7 GPa, Young's modulus 202 GPa, Poisson's ratio 0.25."]}, "run_times": {"this_calculation": ["The learned potential PET-OMat, finite-difference Hessian to precondition DFT's relaxation, 2 runs (3 atoms): 10 to 11 s each on 4 vCPUs (AMD EPYC).", "VASP, optB86b-vdW relaxation in a fixed cell for the elastic constants, 2 runs (3 atoms, 17×17×17 k-mesh, 2 steps): 5.6 to 7.3 min each on 16 vCPUs (AMD EPYC).", "Together these used 3.5 vCPU-hours."]}}